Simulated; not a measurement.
{"formula": "Cs2Na2NpS4", "space_group": "C2/m", "property": "relaxed structure and formation energy", "method": {"name": "r²SCAN+rVV10", "program": "dft", "known_error": "On compounds of Pa to Cm in our tests, with or without rVV10, it missed over 50 measured formation enthalpies by 0.07 to 0.08 eV per atom and 147 volumes by 2.2% on average."}, "notes": ["A learned potential took the relaxation's first steps, and DFT finished it. No distortion of lower symmetry was looked for, except any that an order of spins or orbitals brings, so the crystal may be unstable against one.", "The values with spin–orbit coupling rest on a further run, with no atom moved and the spins started along c. All the others leave it out. With Pa to Cm we haven't tested the coupling's effect on the formation energy against measurement, and it can differ much between functionals and between programs.", "The hull is built from a list of measured and predicted phases of these elements, in the same method. Most of those were relaxed by a learned potential and then loosely by DFT, which in a few left the potential's cell as it was.", "In our tests the cohesive energies of Th to Cm missed by up to 1 eV per atom.", "A label such as S1 counts that element's sites, in the structure's order.", "The formation energy is relative to bcc Cs, bcc Na, α-Np and orthorhombic S₈.", "Our list of phases has no other structure of this formula, so none was compared.", "A partly filled 5f shell has several states in r²SCAN, and a calculation can end in one that is up to 0.1 eV per atom above the lowest, with another gap and another ranking of the magnetic orders.", "The moments on neptunium are the spins alone, without the orbital moment, which opposes the spin and is usually as large or larger. The real moments on neptunium, and their order, may be quite different, or they may vanish.", "Neptunium has no stable isotope, so this crystal is radioactive.", "With spin–orbit coupling a gap in r²SCAN+rVV10 is usually too narrow, so it needn't be nearer the real one than the gap without.", "r²SCAN+rVV10 can choose the wrong magnetic order, or give one to a crystal that really has none."], "values": {"formation_energy_eV_per_atom": -1.555, "energy_above_hull_meV_per_atom": 44, "cohesive_energy_eV_per_atom": 3.89, "band_gap_eV": 1.35, "gap_is_direct": false, "least_direct_gap_eV": 1.48, "density_g_per_cm3": 4.4, "volume_Å3_per_atom": 28.41, "magnetic_order": "antiferromagnetic", "kind_of_order_is_decided_in_this_method": true, "net_moment_μB_per_formula_unit": 0.0, "formation_energy_with_spin_orbit_eV_per_atom": -1.55, "band_gap_with_spin_orbit_eV": 1.2, "dimensions_of_bonding": 3, "is_polar": false, "nearest_neighbours_Å": {"Na–S": 2.63, "Np–S": 2.72, "Cs–S": 3.47}, "neighbours": {"Cs": "7 S at 3.47 to 3.81 Å and 3 Na (2 at 3.79 and 1 at 3.90 Å)", "Na": "4 S (2 at 2.63, 1 at 2.64 and 1 at 2.78 Å) [NaS₄ tetrahedron, angles 98 to 126°]", "Np": "6 S (2 at 2.72 and 4 at 2.79 Å) [NpS₆ octahedron, angles 80 to 100°]", "S1": "3 Na (2 at 2.63 and 1 at 2.78 Å), 1 Np at 2.72 Å and 3 Cs (1 at 3.47 and 2 at 3.68 Å)", "S2": "1 Na at 2.64 Å, 2 Np at 2.79 Å and 4 Cs (2 at 3.59 and 2 at 3.81 Å)"}, "shortest_distances_of_other_pairs_Å": {"Na–Na": 3.01, "Na–Np": 3.64}, "lowest_mixture_of_other_formulas": [{"formula": "Cs3NaNp2S6", "space_group": "C2/m", "share_of_atoms": 0.444, "formation_energy_eV_per_atom": -1.745, "structure_is_from": "Alexandria"}, {"formula": "CsNaS", "space_group": "P4/nmm", "share_of_atoms": 0.333, "formation_energy_eV_per_atom": -1.323, "structure_is_from": "the Materials Project"}, {"formula": "Na2NpS3", "space_group": "C2/m", "share_of_atoms": 0.222, "formation_energy_eV_per_atom": -1.717, "structure_is_by_analogy": true}], "energy_above_that_mixture_meV_per_atom": 44}, "structure": {"cell": {"a": 15.907, "b": 4.275, "c": 8.007, "beta": 110.09}, "sites": [["Cs", "4i", 0.1368, 0, 0.5582], ["Na", "4i", 0.3205, 0, 0.0297], ["Np", "2a", 0, 0, 0], ["S", "4i", 0.1805, 0, 0.1627], ["S", "4i", 0.4927, 0, 0.2195]], "relaxed_in": "r²SCAN+rVV10", "before_relaxation": {"source": "a calculated one from the Alexandria database", "space_group": "C2/m", "cell": {"a": 16.095, "b": 4.329, "c": 8.162, "beta": 110.54}, "sites": [["Cs", "4i", 0.1369, 0, 0.5533], ["Na", "4i", 0.3215, 0, 0.0282], ["Np", "2a", 0, 0, 0], ["S", "4i", 0.1803, 0, 0.1621], ["S", "4i", 0.495, 0, 0.2131]]}}, "notes_on_the_results": {"notes": ["Through its 4 S, Na shares edges with 2 Na and 2 Np, and corners with 2 Na (Na–S–Na 109°) and 1 Np. Through its 6 S, Np shares edges with 4 Na and 2 Np, and corners with 2 Na. That count leaves out Cs.", "Its gap is called direct or indirect in the zone of the magnetic cell, which is twice as large as the crystal's primitive cell and folds its bands. r²SCAN puts the filled 5f levels of neptunium too high and the empty ones too low, so the real gap may be much wider than r²SCAN's."]}, "run_times": {"relaxation_and_ground_state": ["The learned potential PET-OMat, first guess at the structure, which DFT may not use (9 atoms): 8 s on 4 vCPUs (Intel Xeon).", "r²SCAN+rVV10 single point, 2 runs (9 atoms): 42 s (80 k-points, light settings) and 75 s (36 k-points, spin-polarised) on 4 vCPUs (Intel Xeon).", "r²SCAN+rVV10 single point, 10 runs (spin-polarised): from 22 s (18 atoms, 40 k-points, light settings) to 6.2 min (18 atoms, 80 k-points) on 16 vCPUs, summing to 14 min.", "r²SCAN+rVV10 relaxation, 2 runs (spin-polarised): 3.0 min (9 atoms, 80 k-points, 8 steps) and 3.6 min (18 atoms, 18 k-points, 5 steps) on 16 vCPUs (Intel Xeon).", "r²SCAN+rVV10 single point with band energies, 3 runs (18 atoms, spin-polarised): from 3.2 min (18 k-points, bands at 13 k-points) to 6.0 min (80 k-points, bands at 107 k-points) on 16 vCPUs, summing to 13 min.", "r²SCAN+rVV10+SOC single point with band energies, 2 runs (18 atoms, 18 k-points): 8.1 min (bands at 13 k-points) and 44 min (with a search for the band edges over many further k-points) on 16 vCPUs (Intel Xeon).", "Together these used 23 vCPU-hours."]}}